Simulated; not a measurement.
{"formula": "GdFe4B", "space_group": "P6/mmm", "property": "relaxed structure and formation energy", "method": {"name": "r²SCAN", "program": "dft", "known_error": "On magnetic metals in our tests, it missed measured formation enthalpies by 0.08 eV per atom and volumes by 2% on average. Its competing phases and elements may have used one too. Put on one zero, their energies agreed within 0.13 meV per atom in nine of ten, but about one magnetic run in fifty ended in another state."}, "notes": ["A learned potential took the relaxation's first steps, and DFT finished it. No distortion of lower symmetry was looked for, except any that an order of spins or orbitals brings, so the crystal may be unstable against one.", "The hull is built from a list of measured and predicted phases of these elements, in the same method. Most of those were relaxed by a learned potential and then loosely by DFT, which in a few left the potential's cell as it was.", "In our tests the cohesive energies of 22 transition metals missed by 0.4 eV per atom on average, and a compound carries its elements' errors in proportion.", "The states at the Fermi level are averaged over about 0.1 eV.", "A label such as Gd1 counts that element's sites, in the structure's order.", "Our list of phases has no other structure of this formula, so none was compared.", "r²SCAN puts the magnetic metals Cr, Fe and Co too low in energy beside many of their compounds, so one that has been made can seem unstable, most of all where that element is among its competing phases. In our tests, the formation energies of CoSb, Co₂P, Zr₂Co, HfCo₂, FeGe, FeSi and Cr₃Si lay about 0.1 to 0.2 eV per atom above measured ones, but those of Pt's alloys with Cr or Fe (CrPt₃, FePt, FePt₃ and Fe₃Pt) lay about as far below.", "r²SCAN can give a metal moments that are too large, or that the real one lacks, and can choose the wrong order."], "caution": "Some of these results are doubtful; see the notes after them.", "values": {"formation_energy_eV_per_atom": -0.156, "energy_above_hull_meV_per_atom": 0, "cohesive_energy_eV_per_atom": 4.97, "band_gap_eV": 0.0, "states_at_fermi_level_per_eV_per_atom": 0.39, "unenhanced_sommerfeld_coefficient_mJ_per_K2_per_mol_of_atoms": 0.92, "density_g_per_cm3": 8.18, "volume_Å3_per_atom": 13.24, "magnetic_order": "ferrimagnetic", "kind_of_order_is_decided_in_this_method": true, "net_moment_μB_per_formula_unit": 1.36, "dimensions_of_bonding": 3, "is_polar": false, "nearest_neighbours_Å": {"Fe–B": 2.11, "Fe–Fe": 2.5, "Gd–B": 2.94, "Gd–Fe": 2.94}, "neighbours": {"Gd1": "18 Fe (6 at 2.94 and 12 at 3.25 Å) and 2 Gd at 3.54 Å", "Gd2": "6 B at 2.94 Å, 12 Fe at 2.97 Å and 2 Gd at 3.54 Å", "Fe1": "9 Fe (6 at 2.50 and 3 at 2.94 Å) and 3 Gd at 2.94 Å", "Fe2": "2 B at 2.11 Å (88° apart), 6 Fe (2 at 2.50 and 4 at 2.55 Å) and 4 Gd (2 at 2.97 and 2 at 3.25 Å) [1 more Fe at 3.04 Å]", "B": "6 Fe at 2.11 Å and 3 Gd at 2.94 Å [BFe₆Gd₃ tricapped trigonal prism]"}, "lowest_mixture_of_other_formulas": [{"formula": "Fe", "share_of_atoms": 0.611}, {"formula": "Gd5Fe2B6", "space_group": "R-3m", "share_of_atoms": 0.361, "formation_energy_eV_per_atom": -0.412, "structure_is_by_analogy": true}, {"formula": "Gd", "share_of_atoms": 0.028}], "energy_above_that_mixture_meV_per_atom": -7}, "structure": {"cell": {"a": 5.093, "c": 7.072}, "sites": [["Gd", "1a", 0, 0, 0], ["Gd", "1b", 0, 0, 0.5], ["Fe", "2c", "1/3", "2/3", 0], ["Fe", "6i", 0.5, 0, 0.2851], ["B", "2d", "1/3", "2/3", 0.5]], "relaxed_in": "r²SCAN", "before_relaxation": {"source": "a calculated one from the Materials Project", "space_group": "P6/mmm", "cell": {"a": 5.099, "c": 7.039}, "sites": [["Gd", "1a", 0, 0, 0], ["Gd", "1b", 0, 0, 0.5], ["Fe", "2c", "1/3", "2/3", 0], ["Fe", "6i", 0.5, 0, 0.2852], ["B", "2d", "1/3", "2/3", 0.5]]}}, "notes_on_the_results": {"notes": ["One compound that might be among its lowest competing phases, Gd₂Fe₇B₇ (from the Materials Project, space group Pccn, with 128 atoms in its primitive cell), went uncalculated, so the energy above the hull may be too low.", "The formation energy is relative to ferromagnetic hcp Gd, ferromagnetic bcc Fe and α-rhombohedral B.", "The relaxed crystal is itself among the listed phases, one from the Materials Project, and the Materials Project or the COD lists a sample in its space group."]}, "run_times": {"relaxation_and_ground_state": ["r²SCAN single point, 17 runs (12 atoms, spin-polarised): from 13 s (100 k-points) to 33 s (384 k-points, light settings) on 4 vCPUs (AMD EPYC), summing to 6.6 min.", "r²SCAN single point, 63 runs (spin-polarised): from 9 s (12 atoms, 700 k-points) to 85 s (12 atoms, 384 k-points, light settings) on 16 vCPUs (AMD EPYC), summing to 29 min.", "r²SCAN relaxation, 6 runs (12 atoms, spin-polarised): from 13 s (384 k-points, 4 steps) to 42 s (384 k-points, 8 steps) on 16 vCPUs (AMD EPYC), summing to 2.4 min.", "r²SCAN single point, 5 runs (12 atoms, 384 k-points, spin-polarised, light settings): 79 s to 3.1 min each on 4 vCPUs (AMD EPYC), summing to 9.0 min.", "r²SCAN single point, 5 runs (spin-polarised, light settings): from 35 s (24 atoms, 192 k-points) to 4.8 min (12 atoms, 384 k-points) on 16 vCPUs (AMD EPYC), summing to 8.8 min.", "r²SCAN single point with band energies (12 atoms, 700 k-points, bands at 146 k-points, spin-polarised): 27 s on 16 vCPUs (AMD EPYC).", "Together these used 12 vCPU-hours."]}}